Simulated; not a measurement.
{"formula": "ZrCo3B2", "space_group": "R-3m", "property": "orbital make-up of the electronic states", "method": {"name": "r²SCAN, with Löwdin's projections of the states", "program": "our DFT code", "known_error": "In our tests on 61 crystals, our DFT code and VASP agreed within 0.05 eV on a centre and 1 point on a share nine times in ten, but another choice of orbitals often changes a share by 10 to 60% of itself, and typically moves a centre by 0.1 eV, or by 0.3 for an early metal's d and 0.7 for a metal's p."}, "notes": ["Our DFT code projects the states on free atoms' orbitals, made orthogonal by Löwdin's method, and our own script averages over energy, so counts and shares are approximate.", "A shell's centre is the mean energy of the middle 80% of its filled states, over all its element's atoms, and its marks are the means around their 10% and 90% points. Its count includes its share of the bonds, so a formally empty shell has one too.", "Energies are from the Fermi level, and states are counted down to −12 eV, or −17 for Zr 4d and B 2p. A shell may have gaps between its marks, so its centre is a mean and needn't be a level. Weight in a distant band can pull a mark far out, and the centre too.", "Densities of states are of both spins, and are converged to about 5%, except beside narrow peaks and in dips. Those at the Fermi level are averaged over about 0.1 eV, so beside a steep edge they take in its tail.", "The rest of the states lies in shells that aren't named, such as most elements' outer s, or in no orbital, as between the atoms. Most metals' empty p shells aren't projected on, so their neighbours' counts and shares take in part of that weight.", "The remaining notes are on the crystal's structure and ground state.", "A measured crystal that otherwise matches it is reported with a distortion to a lower symmetry, which the calculated one lacks.", "r²SCAN puts the magnetic metals Cr, Fe and Co too low in energy beside many of their compounds, so one that has been made can seem unstable, most of all where that element is among its competing phases."], "structure": {"cell": {"a": 8.343, "c": 8.998}, "sites": [["Zr", "3a", 0, 0, 0], ["Zr", "6c", 0, 0, 0.3298], ["Co", "9d", 0.5, 0, 0.5], ["Co", "18h", 0.1659, 0.8341, 0.5274], ["B", "18f", 0.3746, 0, 0]], "relaxed_in": "r²SCAN", "starting_structure": "a measured one from the Crystallography Open Database"}, "values": {"filled_shells": {"Zr 4d": {"electrons_per_atom": 3.0, "centre_eV": -2.92, "lower_mark_eV": -6.7, "upper_mark_eV": -0.8}, "Co 3d": {"electrons_per_atom": 7.8, "centre_eV": -2.14, "lower_mark_eV": -4.5, "upper_mark_eV": -0.6}, "B 2p": {"electrons_per_atom": 2.7, "centre_eV": -4.29, "lower_mark_eV": -7.4, "upper_mark_eV": -1.5}}, "states_at_the_fermi_level_per_eV_per_atom": 0.37, "mean_states_per_eV_per_atom_in_ranges_from_the_fermi_level": {"−1.5 to 0 eV": 1.17, "−0.3 to 0 eV": 0.46, "0 to 0.3 eV": 0.4, "0 to 1.5 eV": 0.58}, "shares_at_the_fermi_level_percent": {"Co 3d": 64, "Zr 4d": 18, "B 2p": 11, "the rest": 7}, "states_at_the_fermi_level_per_eV_per_atom_of_its_element": {"Zr 4d": 0.4, "Co 3d": 0.48, "B 2p": 0.13}}, "ground_state": {"method": "r²SCAN", "program": "our DFT code", "energy_above_hull_meV_per_atom": 47, "magnetic_order": "none"}, "notes_on_the_results": {"notes": ["Within 1.5 eV of the Fermi level the density of states, per eV and atom and averaged over about 0.1 eV, is highest (1.68) at −0.70 eV. Within 1.5 eV of the Fermi level it is lowest (0.30) at +0.55 eV.", "The remaining notes are on the crystal's structure and ground state.", "The crystal's relaxation began in space group R-3 with 18 atoms in the primitive cell, and ended within 0.03 Å of the higher symmetry of space group R-3m."]}, "run_times": {"this_property": ["Our DFT code, r²SCAN single point with density of states (18 atoms, 7×7×7 k-mesh, 12×12×12 k-mesh for the density of states): 28 s on 16 vCPUs (AMD EPYC)."]}}